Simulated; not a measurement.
{"material": "amorphous SiO₂/largely crystalline HfO₂ with an oxide layer of Li, at 3.6×10¹⁴ cations/cm²", "family": "thinner and thicker dipole layers between amorphous silica and largely crystalline hafnia", "design": {"dopant": "Li", "codopant": null, "share": 50, "cations": 4}, "added_cations_1e14_per_cm2": {"Li": 3.63}, "method": "Learned potentials made this structure. NEP89 quenched the two films, and PET-MAD relaxed them, and then, with every mass set to 25 u, melted the middle of the stack at 5000 K, held it at 3200 K for 4.5 ps, cooled it to 1400 K in 9 ps and then to 100 K, and relaxed it. r²SCAN in our DFT code at 500 eV (PAW, Γ point, dipole correction) then relaxed it for up to 12 steps, towards 0.12 eV/Å. Atoms tagged 0 stayed where the potentials put them, and those tagged 2 moved as one body. The undoped stacks' and crystalline oxides' values were calculated beforehand in our DFT code, with the same PAW files. A threshold shift is the vacuum step of a blank, which is the same stack with a layer of HfO₂, less this stack's. The blank's layer has as many cations as this one. What HSE06 adds to the blank is taken from a blank with eight. No cell was tested for whether bonds still join the silica to the hafnia.", "check_against_measurements": {"summary": "At these doses this method failed its check, on La, Al and Y. With 4 cations their shifts from the blank were 0.165 V off (root mean square), where predicting no shift gives 0.166, and with 12 they were 0.37 V off, against 0.29. From the stack with no layer, which wasn't the check's zero, they were 0.05 and 0.20 V off. At both doses the three came out in the measured order, and differences between them were 0.04 and 0.31 V off, against 0.26 and 0.47 for predicting none. The measured values were interpolated or scaled from other doses. The other elements, and the gap, thickness and energy, are unchecked.", "properties": {}}, "limits": "There is no silicon channel, gate metal or fixed charge, and the layer was put at the interface by hand. The potentials have no explicit long-range electrostatics. PET-MAD's energies favour large dipoles more than r²SCAN's do, so it probably exaggerates differences between layers. The slab's free faces can set its gap. The melt's height is fixed by an assumed volume for each oxide, which the added thickness mostly repeats.", "zero_of_the_shifts": "The blank only adds HfO₂ to HfO₂, which should shift nothing, yet its vacuum step lies 0.21 ± 0.05 V from that of the stack with no layer, for an unknown cause. So the zero of these shifts is unsure by about that much, and those from the blank were mostly more negative than the measured ones.", "cells": 127, "threshold_shift_V": {"mean": -0.721, "standard_error": 0.085}, "added_thickness_angstrom": {"mean": 0.478, "standard_error": 0.025}, "slab_gap_r2SCAN_plus_HSE06_opening_eV": {"mean": 4.951, "standard_error": 0.057}, "energy_per_cation_from_crystalline_oxide_eV": {"mean": -0.638, "standard_error": 0.068}, "single_cells_shifts_V": [-1.44, -0.51, 0.04, -0.41, -0.07, 0.55, -0.93, 0.04, -1.31, -1.0, -1.48, 0.09, -0.23, -1.2, -1.49, -2.84, -2.64, -0.88, -0.1, 0.89, -1.54, -1.38, -0.54, 0.6, -0.46, -1.34, -0.88, 0.35, -0.97, -1.12, -0.02, -0.55, -0.14, -2.24, -0.96, -2.39, -1.41, -0.81, 1.21, -2.22, -0.88, -1.36, -0.36, -1.06, 0.46, -0.18, -0.2, -1.16, -0.45, 0.5, -1.55, -2.91, 1.97, -0.58, 0.3, 0.07, -2.8, -0.22, -1.02, -1.47, -1.52, -1.3, 0.61, -1.48, -2.0, -0.89, -0.11, 1.31, -1.72, -1.18, -0.24, 1.52, -0.99, -0.74, -1.5, 0.19, -1.69, -0.91, -0.34, -0.31, -0.52, -2.01, -0.61, -3.02, 0.95, -1.11, -1.34, -0.24, -0.67, 0.1, -0.81, -1.45, 0.28, -0.25, -1.02, -1.26, -1.37, -1.94, -2.43, 0.98, -0.53, 0.17, -0.28, -1.48, -0.23, 0.51, -0.38, -0.96, -1.48, -1.33, -1.73, -1.69, 0.0, -0.39, 0.09, -1.35, -0.98, -0.5, -1.0, 1.04, -0.56, 0.98, -0.18, -2.11, -1.01, -0.09, -0.44], "report": "Means over 127 cells, each ± its standard error. Learned potentials melted, quenched and relaxed them, and r²SCAN relaxed their middles further.\nLeft out: 1 because an atom of the melt reached an outer face.\nThreshold shift from the blank: −0.72 ± 0.09 V. Single cells scatter by 0.96 V, with quartiles of −1.37, −0.81 and −0.12 V.\nThat is a dipole of −0.53 ± 0.06 D for each added cation, counted positive where the hafnia's side is positive.\nFrom the stack with no layer, the shift would be −0.51 ± 0.08 V. At this dose that zero came nearer the measurements, on the three elements that were compared.\nFormal ionic charges on the same atoms, with no electronic screening, would give −1.53 ± 0.29 V from the blank.\nIn 4 of the cells, HSE06 at fixed atoms moves the shift by −0.04 ± 0.01 V. That isn't included.\nNo measured shift was compared for Li.\nLi: effective coordination number 3.0, with Li–O bonds of 1.95 Å. Of its oxygens, 62% also bind Si and 64% Hf. Its depths have a standard deviation of 2.4 Å.\nAgainst the stack with no layer, Si–O–Si bridges change by −1.1 ± 0.2 a cell, and oxygens on just one Si by +2.5 ± 0.3. Against the blank, whose HfO₂ itself opens about two bridges, they change by +0.4 ± 0.2 and −0.6 ± 0.4.\nThickness added to the stack with no layer: +0.48 ± 0.02 Å. The melt was held 0.46 Å taller, by an assumed 12.6 Å³ for each added cation with its oxygen, so this thickness mostly repeats an input.\nGap of the whole slab: 4.95 ± 0.06 eV, against 5.13 in the blank. It is r²SCAN's mean of 3.89 eV, plus the 1.06 eV that HSE06 adds in 4 of the cells.\nIn r²SCAN the highest filled state lies 94% on O, with 44% in the two unmelted outer layers. In r²SCAN the lowest empty state lies 48% on O, 43% on Hf, 8% on Si, with 67% in the two unmelted outer layers. A state's shares are as our DFT code divides it among the atoms, and another division would give other shares.\nEnergy to take in a cation from Li₂O (space group 225, relaxed in r²SCAN in VASP): −0.64 ± 0.07 eV. It includes what the fast quench leaves in the glass.\nThe blank's layer has as many cations as this one. What HSE06 adds to the blank is taken from a blank with eight. No cell was tested for whether bonds still join the silica to the hafnia.\nr²SCAN's root mean square force on the melted atoms was 0.22 eV/Å before it relaxed them. The largest force left in a cell has a median of 0.10 eV/Å, and is at most 0.84.", "run_times": ["melt and quench of 2 cells with the learned potential PET-MAD, 64 runs (150 atoms): 2,123 to 4,184 s each on 4 vCPUs (AMD EPYC, Intel Xeon).", "r²SCAN relaxation in our DFT code, 127 runs (150 atoms): 63 to 584 s each on 16 vCPUs (AMD EPYC, Intel Xeon).", "HSE06 single point in our DFT code, 4 runs (150 atoms): 293 to 664 s each on 16 vCPUs (AMD EPYC)."]}